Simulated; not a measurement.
{"formula": "CaMnTa2N4", "space_group": "Cmcm", "property": "plasma frequency and Fermi velocity", "method": {"name": "r²SCAN", "program": "The DFT code and BoltzTraP2 26.3.1", "known_error": "In our tests on 28 metals, its plasma frequencies missed the measured ones by 13% in the median and were mostly too high, most of all in the magnets Fe and FeSn, at 1.7 and 2.6 times the measured."}, "notes": ["These are the figures of the magnetic order that is given, and can change much with that order.", "The remaining notes are on the crystal's structure and ground state.", "A non-collinear magnetic order, of which none was calculated, may be lower.", "r²SCAN can give a metal moments that are too large, or that the real one lacks, and can choose the wrong order."], "caution": "Some of these results are doubtful; see the notes after them.", "structure": {"cell": {"a": 3.126, "b": 10.697, "c": 10.907}, "sites": [["Ca", "4c", 0, 0.1036, 0.25], ["Mn", "4c", 0, 0.8349, 0.25], ["Ta", "8f", 0, 0.3701, 0.0482], ["N", "4a", 0, 0, 0], ["N", "4c", 0, 0.4399, 0.25], ["N", "8f", 0, 0.2716, 0.609]], "relaxed_in": "r²SCAN", "starting_structure": "a calculated one from the Alexandria database"}, "values": {"plasma_frequency_eV": null, "rms_fermi_velocity_1e5_m_per_s": null, "resistivity_times_mean_free_path_1e-16_ohm_m2": null}, "ground_state": {"method": "r²SCAN", "program": "dft", "energy_above_hull_meV_per_atom": 95, "magnetic_order": "antiferromagnetic"}, "notes_on_the_results": {"notes": ["The sums over the Fermi surface are at 300 K, without spin–orbit coupling, averaged over magnetic domains. The plasma frequency is Drude's, unscreened. All electrons are taken to have one mean free path λ, which isn't calculated. Correlations that make electrons heavier are left out. The figures below failed a check, so they are only a guide, and aren't given as values.", "The plasma frequency is 1.45 eV along a, 0.65 along c and 0.36 along b, with a root mean square of 0.94. The root-mean-square velocity is 3.05 × 10⁵ m/s. On their own k-mesh, these sums have 0.042 states per eV and atom at the Fermi level.", "The resistivity times λ is 95.0 × 10⁻¹⁶ Ω m² along a, 350 along c and 855 along b, with a harmonic mean of 206.", "These figures aren't quite converged: between the two densest k-meshes that were used, the lowest, the middle and the highest plasma frequency differ by 0.01, 0.02 and 0.07 eV, and their root mean square by 5%.", "These figures fail our check of the slopes at some points, where the interpolated ones are about 8% too shallow.", "The remaining notes are on the crystal's structure and ground state.", "In its magnetic order, a distortion strains the crystal by up to 0.2% and shifts atoms by up to 0.05 Å, which is averaged out in the structure that is given.", "The ground state's bands, in r²SCAN, touch or overlap only slightly, and that functional can close a real gap."]}, "run_times": {"this_property": ["r²SCAN single point with band energies, 35 runs (32 atoms, 288 k-points, spin-polarised): from 67 s (bands at 72 k-points) to 5.2 min (bands at 485 k-points) on 16 vCPUs (AMD EPYC), summing to 1.8 h.", "BoltzTraP2, band interpolation and Boltzmann transport, 4 runs (32 atoms, 20 bands): from 3 s (72 irreducible k-points) to 12 s (1,224 irreducible k-points) on 4 vCPUs (AMD EPYC), summing to 23 s.", "BoltzTraP2, band interpolation and Boltzmann transport, 2 runs (32 atoms, 20 bands): 39 s (3,394 irreducible k-points) and 5.0 min (9,198 irreducible k-points) on 32 vCPUs (AMD EPYC).", "Together these used 33 vCPU-hours."]}}